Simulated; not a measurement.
{"formula": "PN2H", "space_group": "P2_12_12_1", "property": "refractive index and optical absorption", "method": {"name": "r²SCAN by independent particles, moved to HSE06's gap, without excitons, local fields, phonons or spin–orbit coupling", "program": "dft", "known_error": "In our tests on 54 crystals with direct gaps over 1.2 eV, it missed the refractive index measured below the gap by 3% on average, while Abbe numbers were about a quarter too high, and absorption near the edge was often only half the measured."}, "notes": ["The onsets share the error of HSE06's gap. In our tests on 19 crystals other than halides to which it gave over 6 eV, HSE06 missed the measured gap, mostly an edge of absorption, by 0.65 eV on average, and was usually too narrow.", "The remaining notes are on the crystal's structure and ground state.", "The gap in r²SCAN is typically 20 to 30% too narrow, by our tests."], "structure": {"cell": {"a": 4.682, "b": 4.697, "c": 7.045}, "sites": [["P", "4a", 0.0191, 0.2395, 0.3849], ["N", "4a", 0.1473, 0.4827, 0.2359], ["N", "4a", 0.2134, 0.8986, 0.9894], ["H", "4a", 0.1467, 0.5492, 0.6944]], "relaxed_in": "r²SCAN", "starting_structure": "a calculated one from the Materials Project"}, "values": {"refractive_index_at_long_wavelengths": 1.86, "electronic_permittivity": 3.44, "refractive_index_at_589_nm": 1.88, "refractive_index_at_589_nm_by_polarisation": {"along a": 1.93, "along b": 1.85, "along c": 1.86}, "birefringence_at_long_wavelengths": 0.074, "birefringence_at_589_nm": 0.078, "abbe_number": 52, "onset_of_direct_absorption_at_1_per_μm_eV": 6.35, "onset_above_band_gap_eV": 0.08, "onset_of_direct_absorption_at_10_per_μm_eV": 7.21, "direct_absorption_at_589_nm_per_μm": 0, "efficiency_of_an_ideal_solar_cell_0.5_μm_thick_by_direct_absorption_percent": 0.0}, "ground_state": {"method": "r²SCAN", "program": "dft", "energy_above_hull_meV_per_atom": 0, "magnetic_order": "none"}, "notes_on_the_results": {"notes": ["Every transition is moved up by 0.87 eV, which makes the least direct gap 6.27 eV, as in HSE06. That is also its band gap.", "The transition across r²SCAN's least direct gap, at Γ, is forbidden or nearly so: its Kane energy 2|p|²/m is under 0.01 eV. The first transition at that point whose mean Kane energy is 1 eV or more lies 0.08 eV higher.", "Some polarisation reaches 1 per μm at 6.33 eV, and at 6.78 eV all of them do, a spread of 0.45 eV. By axis, it is first reached at 6.78 eV along a, 6.72 eV along b and 6.33 eV along c.", "Up to 13 eV, the mean ε₂, smoothed, has a peak of 5.5 at 9.1 eV."]}, "run_times": {"this_property": ["HSE06 single point with band energies (16 atoms, 32 k-points, bands at 1 k-point): 6 s on 16 vCPUs (AMD EPYC).", "r²SCAN single point with independent-particle optics, 2 runs (16 atoms, 100 k-points): 14 s (1 k-point for the optics, 27 empty bands) and 2.6 min (39 empty bands) on 4 vCPUs (Intel Xeon).", "Together these used 13 vCPU-minutes."]}}